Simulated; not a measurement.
{"material": "amorphous SiO₂/largely crystalline HfO₂ with an oxide layer of 50% Ba and 50% Li", "family": "dipole layers between amorphous silica and largely crystalline hafnia", "design": {"dopant": "Li", "codopant": "Ba", "share": 50}, "added_cations_1e14_per_cm2": {"Ba": 3.63, "Li": 3.63}, "method": "Learned potentials made this structure. NEP89 quenched the two films, and PET-MAD relaxed them, and then, with every mass set to 25 u, melted the middle of the stack at 5000 K, held it at 3200 K for 4.5 ps, cooled it to 1400 K in 9 ps and then to 100 K, and relaxed it. r²SCAN at 500 eV (PAW, Γ point, dipole correction) then relaxed it for up to 12 steps, towards 0.12 eV/Å. Atoms tagged 0 stayed where the potentials put them, and those tagged 2 moved as one body. The undoped stacks' and crystalline oxides' values were calculated beforehand in the DFT code, with the same PAW files. A threshold shift is the vacuum step of a blank, which is the same stack with a layer of HfO₂, less this stack's.", "check_against_measurements": "This method missed its check: for six elements, differences between mean shifts were 0.32 V off, where 0.25 was allowed and predicting no change gives 0.44. That supports a large change's direction, and not its size. The other quantities are unchecked. No measured shift was compared for Ba. No measured shift was compared for Li.", "limits": "There is no silicon channel, gate metal or fixed charge, and the layer was put at the interface by hand. The potentials have no explicit long-range electrostatics. PET-MAD's energies favour large dipoles more than r²SCAN's do, so it probably exaggerates differences between layers. The slab's free faces can set its gap. The melt's height is fixed by an assumed volume for each oxide, which the added thickness mostly repeats.", "note": "This is one small glass. Its step scatters from glass to glass by 0.6 to 1.2 V, depending on the layer, so only the mean of many is a prediction. A state's shares are as the DFT code divides it among the atoms, and another division would give other shares.", "zero_of_the_shifts": "The blank only adds HfO₂ to HfO₂, which should shift nothing, yet its vacuum step lies 0.26 ± 0.05 V from that of the stack with no layer, for an unknown cause. So the zero of these shifts is unsure by about that much, and those from the blank were mostly more negative than the measured ones.", "threshold_shift_of_all_cells_V": {"mean": -1.158, "standard_error": 0.077, "cells": 126, "mean_from_the_stack_with_no_layer": -0.893}, "r2SCAN": {"vacuum_step_hafnia_less_silica_eV": 0.294, "slab_gap_eV": 3.35, "highest_filled_state_shares": {"O": 0.92, "Si": 0.01, "Hf": 0.04, "Ba": 0.01, "Li": 0.02}, "lowest_empty_state_shares": {"O": 0.65, "Si": 0.2, "Hf": 0.0, "Ba": 0.13, "Li": 0.02}, "threshold_shift_V": -1.31, "largest_force_left_eV_per_angstrom": 0.561, "dopants": {"Ba": {"effective_coordination_number": 4.83, "oxygen_bond_angstrom": 2.699, "share_of_its_oxygens_on_Si": 0.63, "share_of_its_oxygens_on_Hf": 0.53}, "Li": {"effective_coordination_number": 3.14, "oxygen_bond_angstrom": 1.986, "share_of_its_oxygens_on_Si": 0.69, "share_of_its_oxygens_on_Hf": 0.54}}, "Si_O_Si_bridges": 43, "oxygens_on_one_Si": 11, "O_O_bonds": 0}, "structure_from_the_learned_potentials": {"cell_angstrom": [10.5, 10.5, 29.0], "elements": "O Si O O O Si Si Si Si O O Si O O O O Si O O O O O O Si O Si O O O O O Si O O O O Si O O Si O O Si O Si Si O O O Si Si Si Si O Si Si O Si O O O Si Si O O O O O O O O O O Hf O O O Hf Hf Hf O O O Hf O O O O Hf Hf Hf Hf O Hf Hf O O O O O Hf Hf O O O Hf Hf Hf O O O O O O O Hf O O O O O O O Hf O O Hf Hf Hf O O Hf O O O O Hf O O O O O O Hf Ba Li O O Ba Ba Li O Ba O Li O O Li", "tags": "10011101111111000001100011010111011110101011100001010001110100000111000122221112212121111111212211222121222122221112111221121212211122112211221211111111111111", "positions_angstrom": [[6.947, 9.552, 11.793], [4.524, 10.298, 6.058], [1.972, 4.996, 6.604], [3.271, 0.006, 10.04], [1.62, 5.112, 10.7], [4.34, 2.79, 12.089], [3.104, 3.962, 7.175], [7.32, 5.2, 9.321], [5.617, 8.629, 11.436], [0.421, 9.164, 14.121], [7.05, 5.34, 10.876], [10.379, 8.269, 12.95], [10.448, 4.894, 12.707], [3.141, 3.159, 11.002], [4.598, 0.019, 7.696], [3.506, 0.895, 5.395], [0.924, 6.164, 7.07], [7.426, 4.479, 6.452], [9.435, 8.549, 8.768], [9.769, 6.396, 10.623], [4.263, 9.233, 12.159], [1.912, 10.171, 7.0], [0.801, 6.593, 8.639], [9.848, 1.529, 6.403], [9.574, 9.138, 11.826], [5.704, 5.423, 11.874], [3.828, 8.836, 5.834], [5.271, 3.98, 15.975], [4.62, 3.964, 6.508], [9.363, 7.113, 13.543], [4.249, 5.536, 11.004], [9.61, 6.993, 9.136], [3.237, 8.404, 8.353], [4.634, 1.22, 11.966], [5.832, 7.147, 11.998], [2.307, 8.572, 16.184], [3.482, 0.091, 11.687], [7.57, 10.186, 7.652], [5.673, 5.168, 13.582], [2.565, 8.672, 6.878], [1.045, 7.337, 12.202], [9.697, 3.078, 6.809], [5.453, 3.666, 14.38], [5.683, 3.587, 11.719], [3.768, 9.325, 16.262], [2.15, 1.126, 6.278], [9.974, 0.565, 7.716], [9.91, 5.659, 6.686], [6.497, 2.114, 7.039], [0.516, 5.939, 11.563], [7.138, 0.727, 6.468], [8.412, 10.246, 11.576], [8.919, 4.444, 7.157], [8.658, 4.427, 8.776], [4.135, 9.626, 8.981], [3.13, 4.653, 10.272], [5.346, 8.909, 9.826], [9.966, 5.654, 14.179], [6.092, 4.233, 8.654], [2.094, 0.566, 12.328], [2.488, 2.455, 7.174], [8.942, 10.105, 8.534], [6.124, 3.7, 7.11], [1.508, 7.546, 6.396], [8.492, 1.073, 5.623], [7.982, 6.637, 8.776], [8.723, 0.246, 10.006], [3.979, 3.213, 13.652], [3.309, 4.565, 8.64], [6.03, 0.002, 5.522], [0.724, 1.404, 5.546], [8.702, 5.113, 14.971], [3.606, 2.801, 21.787], [5.356, 3.918, 22.068], [0.109, 5.328, 21.586], [5.349, 5.289, 23.537], [0.171, 7.056, 17.86], [7.103, 0.383, 19.44], [7.141, 5.622, 19.444], [7.109, 1.335, 23.178], [7.107, 0.078, 21.596], [8.85, 4.176, 19.942], [1.855, 0.039, 23.55], [5.325, 3.059, 18.031], [7.103, 8.052, 21.779], [3.545, 1.902, 17.886], [5.339, 9.478, 19.935], [0.166, 9.55, 17.936], [1.794, 8.209, 18.29], [3.647, 0.468, 19.491], [0.08, 5.663, 19.45], [1.816, 2.993, 18.392], [3.594, 5.329, 21.586], [8.894, 2.973, 18.308], [8.86, 3.917, 22.071], [8.853, 5.291, 23.538], [1.847, 1.491, 19.757], [7.032, 9.57, 17.946], [8.861, 0.039, 23.548], [5.356, 0.04, 23.551], [5.354, 9.17, 22.078], [3.582, 5.638, 19.483], [3.603, 0.077, 21.594], [1.898, 9.471, 19.903], [0.108, 2.802, 21.789], [3.6, 6.58, 23.172], [1.857, 3.919, 22.075], [0.086, 0.335, 19.447], [0.108, 0.079, 21.59], [0.102, 8.053, 21.782], [5.36, 2.482, 23.597], [1.849, 7.732, 23.601], [7.256, 4.277, 17.907], [7.068, 6.999, 17.89], [8.742, 8.404, 16.093], [3.608, 1.332, 23.178], [5.315, 4.171, 19.75], [8.858, 6.714, 19.615], [3.948, 0.112, 15.362], [1.859, 2.481, 23.605], [5.354, 7.729, 23.6], [5.381, 6.691, 19.765], [8.856, 9.497, 19.865], [7.101, 6.582, 23.167], [8.852, 1.514, 19.677], [7.099, 5.328, 21.582], [5.449, 8.148, 18.304], [8.854, 9.17, 22.074], [0.108, 1.33, 23.178], [7.125, 1.805, 17.73], [3.6, 7.095, 18.025], [8.852, 8.24, 18.007], [7.11, 2.803, 21.784], [8.85, 7.732, 23.599], [5.067, 8.351, 16.187], [1.854, 4.194, 19.984], [1.852, 9.17, 22.075], [3.602, 8.052, 21.788], [5.382, 1.533, 19.563], [3.362, 4.394, 17.887], [1.853, 5.29, 23.548], [8.858, 2.482, 23.605], [1.823, 6.723, 19.754], [0.102, 6.584, 23.171], [1.5, 0.596, 14.968], [0.198, 7.93, 15.627], [0.801, 5.995, 14.988], [3.718, 9.672, 17.916], [3.241, 5.978, 15.521], [6.794, 0.094, 15.39], [7.314, 4.671, 16.054], [0.101, 4.242, 18.005], [0.408, 2.007, 11.114], [6.55, 2.522, 14.244], [8.079, 7.089, 15.0], [8.648, 1.094, 12.402], [0.142, 1.782, 17.821], [7.256, 2.411, 12.578]]}, "structure_after_r2SCAN": {"cell_angstrom": [10.5, 10.5, 29.0], "elements": "O Si O O O Si Si Si Si O O Si O O O O Si O O O O O O Si O Si O O O O O Si O O O O Si O O Si O O Si O Si Si O O O Si Si Si Si O Si Si O Si O O O Si Si O O O O O O O O O O Hf O O O Hf Hf Hf O O O Hf O O O O Hf Hf Hf Hf O Hf Hf O O O O O Hf Hf O O O Hf Hf Hf O O O O O O O Hf O O O O O O O Hf O O Hf Hf Hf O O Hf O O O O Hf O O O O O O Hf Ba Li O O Ba Ba Li O Ba O Li O O Li", "tags": "10011101111111000001100011010111011110101011100001010001110100000111000122221112212121111111212211222121222122221112111221121212211122112211221211111111111111", "positions_angstrom": [[6.889, 9.841, 11.792], [4.524, 10.298, 6.058], [1.972, 4.996, 6.604], [3.263, 0.06, 9.977], [1.599, 5.217, 10.668], [4.437, 2.958, 11.977], [3.104, 3.962, 7.175], [7.32, 5.257, 9.223], [5.615, 8.874, 11.413], [0.858, 9.353, 13.916], [7.069, 5.579, 10.742], [10.484, 8.386, 13.066], [10.578, 5.062, 12.802], [3.162, 3.326, 10.992], [4.598, 0.019, 7.696], [3.506, 0.895, 5.395], [0.924, 6.164, 7.07], [7.426, 4.479, 6.452], [9.435, 8.549, 8.768], [9.709, 6.36, 10.587], [4.244, 9.424, 12.132], [1.912, 10.171, 7.0], [0.801, 6.593, 8.639], [9.848, 1.529, 6.403], [9.37, 9.131, 12.108], [5.699, 5.684, 11.666], [3.828, 8.836, 5.834], [5.652, 4.549, 15.647], [4.62, 3.964, 6.508], [9.712, 7.217, 14.016], [4.228, 5.766, 10.856], [9.615, 6.989, 9.105], [3.237, 8.404, 8.353], [4.699, 1.392, 11.775], [5.856, 7.379, 11.842], [2.834, 9.421, 15.838], [3.494, 0.289, 11.615], [7.57, 10.186, 7.652], [5.717, 5.51, 13.31], [2.565, 8.672, 6.878], [0.96, 7.487, 12.065], [9.697, 3.078, 6.809], [5.637, 4.059, 14.117], [5.72, 3.795, 11.49], [4.203, 10.354, 15.794], [2.15, 1.126, 6.278], [9.974, 0.565, 7.716], [9.91, 5.659, 6.686], [6.497, 2.114, 7.039], [0.5, 6.037, 11.55], [7.138, 0.727, 6.468], [8.426, 10.35, 11.616], [8.919, 4.444, 7.157], [8.658, 4.427, 8.776], [4.135, 9.626, 8.981], [3.114, 4.788, 10.248], [5.397, 9.03, 9.79], [10.52, 5.753, 14.39], [6.092, 4.233, 8.654], [2.107, 0.848, 12.159], [2.488, 2.455, 7.174], [8.942, 10.105, 8.534], [6.124, 3.7, 7.11], [1.508, 7.546, 6.396], [8.492, 1.073, 5.623], [8.024, 6.637, 8.594], [8.797, 0.216, 10.023], [4.216, 3.432, 13.525], [3.309, 4.565, 8.64], [6.03, 0.002, 5.522], [0.724, 1.404, 5.546], [9.603, 4.844, 15.375], [4.206, 4.052, 21.349], [5.956, 5.168, 21.63], [0.709, 6.578, 21.148], [5.949, 6.539, 23.099], [0.751, 8.21, 17.439], [7.75, 1.63, 18.984], [7.728, 6.784, 19.0], [7.709, 2.585, 22.74], [7.707, 1.329, 21.158], [9.45, 5.414, 19.435], [2.455, 1.289, 23.112], [5.932, 4.166, 17.703], [7.704, 9.302, 21.341], [4.147, 3.021, 17.534], [5.88, 10.674, 19.479], [0.772, 10.728, 17.522], [2.413, 9.344, 17.935], [4.219, 1.619, 19.046], [0.67, 6.832, 19.043], [2.441, 4.164, 17.938], [4.194, 6.579, 21.149], [9.526, 4.263, 17.668], [9.46, 5.167, 21.633], [9.453, 6.542, 23.1], [2.424, 2.709, 19.344], [7.643, 10.718, 17.569], [9.462, 1.29, 23.11], [5.957, 1.29, 23.113], [5.954, 10.42, 21.64], [4.206, 6.793, 19.08], [4.203, 1.328, 21.156], [2.522, 10.696, 19.471], [0.709, 4.052, 21.351], [4.2, 7.83, 22.734], [2.457, 5.17, 21.637], [0.693, 1.6, 18.997], [0.708, 1.33, 21.152], [0.702, 9.304, 21.344], [5.96, 3.732, 23.16], [2.449, 8.982, 23.164], [7.727, 5.436, 17.485], [7.659, 8.148, 17.398], [9.313, 9.52, 15.76], [4.208, 2.583, 22.74], [5.904, 5.381, 19.407], [9.433, 7.953, 19.192], [4.044, 1.037, 14.8], [2.459, 3.732, 23.167], [5.954, 8.98, 23.162], [6.015, 7.901, 19.351], [9.469, 10.756, 19.442], [7.701, 7.833, 22.729], [9.466, 2.768, 19.094], [7.699, 6.578, 21.144], [6.022, 9.321, 17.91], [9.454, 10.42, 21.636], [0.708, 2.581, 22.74], [7.716, 2.963, 17.18], [4.223, 8.242, 17.658], [9.463, 9.454, 17.71], [7.71, 4.053, 21.346], [9.45, 8.982, 23.161], [5.599, 9.5, 15.747], [2.473, 5.401, 19.538], [2.452, 10.42, 21.637], [4.202, 9.303, 21.35], [6.016, 2.702, 19.165], [4.031, 5.549, 17.482], [2.453, 6.54, 23.11], [9.458, 3.733, 23.167], [2.412, 7.912, 19.36], [0.702, 7.834, 22.734], [1.472, 1.075, 14.842], [0.825, 8.356, 15.522], [1.48, 6.184, 14.858], [4.229, 10.796, 17.435], [3.909, 6.881, 15.206], [7.465, 0.767, 15.002], [7.837, 4.214, 15.378], [0.749, 5.444, 17.608], [0.479, 2.172, 10.996], [6.942, 3.149, 13.919], [8.475, 7.832, 15.576], [8.7, 1.263, 12.333], [0.806, 2.952, 17.32], [7.333, 2.733, 12.191]]}, "run_times": ["melt and quench of 2 cells with the learned potential PET-MAD, 64 runs (158 atoms): 1,966 to 4,964 s each on 4 vCPUs (AMD EPYC, Intel Xeon).", "r²SCAN relaxation, 126 runs (158 atoms): 101 to 1,729 s each on 16 vCPUs (AMD EPYC, Intel Xeon).", "HSE06 single point, 4 runs (158 atoms): 410 to 620 s each on 16 vCPUs (AMD EPYC)."]}